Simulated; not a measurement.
{"formula": "ZnGa2Te4", "space_group": "I-4", "property": "Bader charges", "method": {"name": "r²SCAN+rVV10, with Bader's analysis of the density", "program": "our DFT code", "known_error": "In our tests on over 100 crystals, our DFT code's and VASP's mean charges of an element differed by 0.01 e in the median, and by about 0.3 e at most, in perchlorates, where our DFT code's match a calculation with all the electrons."}, "notes": ["A Bader charge is not an oxidation state: in a salt it's usually smaller, and in an alloy it also counts how the atoms share the space.", "Our own script averages the atoms' charges, and gives any maximum of the density on a bond between two like atoms of a non-metal or metalloid to those atoms.", "The values leave out spin–orbit coupling.", "The remaining notes are on the crystal's structure and ground state.", "The gap in r²SCAN+rVV10 is typically 20 to 30% too narrow, by our tests.", "With spin–orbit coupling a gap in r²SCAN+rVV10 is usually too narrow, so it needn't be nearer the real one than the gap without."], "caution": "The crystal's structure or ground state is in some doubt; see the notes after the results.", "structure": {"cell": {"a": 5.968, "c": 11.82}, "sites": [["Zn", "2a", 0, 0, 0], ["Ga", "2b", 0, 0, 0.5], ["Ga", "2c", 0, 0.5, 0.25], ["Te", "8g", 0.2326, 0.2647, 0.6335]], "relaxed_in": "r²SCAN+rVV10", "starting_structure": "a calculated one from the Materials Project"}, "values": {"mean_charges_e": {"Zn": 0.57, "Ga": 0.69, "Te": -0.48}, "mean_basin_volumes_Å3": {"Zn": 17.1, "Ga": 18.0, "Te": 39.3}}, "ground_state": {"method": "r²SCAN+rVV10", "program": "our DFT code", "energy_above_hull_meV_per_atom": 0, "magnetic_order": "none"}, "notes_on_the_results": {"notes": ["The remaining notes are on the crystal's structure and ground state.", "Only estimates put some other structures of this formula higher, so one may still be lower. They rest partly on a stored DFT result in our DFT code's r²SCAN, shifted by a fit to the scale of our DFT code's r²SCAN+rVV10, and partly on a structure that a learned potential relaxed, and DFT didn't."]}, "run_times": {"this_property": ["Our DFT code, r²SCAN+rVV10 single point with Bader charges (7 atoms, 200 k-points): 38 s on 4 vCPUs (Intel Xeon)."]}}